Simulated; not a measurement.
{"formula": "EuIrSn2", "space_group": "Cmcm", "property": "altermagnetism and spin splitting", "method": {"name": "r²SCAN", "program": "dft", "known_error": "Its classing of a given order agreed with a second analysis for all 137 antiferromagnets in our tests, so it is as sure as the calculated order and structure."}, "notes": ["These values belong to the calculated collinear order, which may well not be the real one, and another order would have others.", "The values leave out spin–orbit coupling.", "The remaining notes are on the crystal's structure and ground state.", "r²SCAN puts Eu's filled 4f levels too high, which narrows the gap of a compound of divalent Eu or closes it, and its volume can be 5% too small.", "r²SCAN can choose the wrong magnetic order in a metal."], "caution": "The crystal's structure or ground state is in some doubt; see the notes after the results.", "structure": {"cell": {"a": 4.382, "b": 11.238, "c": 7.523}, "sites": [["Eu", "4c", 0, 0.065, 0.25], ["Ir", "4c", 0, 0.7884, 0.25], ["Sn", "8f", 0, 0.3513, 0.0481]], "relaxed_in": "r²SCAN", "starting_structure": "a calculated one from the Materials Project"}, "values": {"is_altermagnet": false, "largest_spin_moment_within_a_sphere_μB": 6.77}, "ground_state": {"method": "r²SCAN", "program": "dft", "energy_above_hull_meV_per_atom": 0, "magnetic_order": "antiferromagnetic", "kind_of_order_is_decided_in_this_method": false}, "notes_on_the_results": {"notes": ["In the calculated order, spins are parallel out to 5.96 Å, and opposed in all of the Eu–Eu pairs at 6.03 Å and in none at 7.52 Å. The real crystal's pattern can be another.", "It isn't an altermagnet, since a translation takes one spin's atoms to the other's, which makes the two spins' bands the same at every k-point. None of the orders that were searched is one.", "The remaining notes are on the crystal's structure and ground state.", "The magnetic order is undecided, since the lowest states are too close to rank with confidence.", "Spin–orbit coupling takes the ground state's density of states at the Fermi level from 0.54 to 0.75 per eV per atom. So large a change may come from a sharp peak, and is then unreliable."]}}